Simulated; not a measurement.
{"formula": "Y4PdO7", "space_group": "P-1", "property": "refractive index and optical absorption", "method": {"name": "r²SCAN by independent particles, moved to HSE06's gap, without excitons, local fields, phonons or spin–orbit coupling", "program": "dft", "known_error": "In our tests on 54 crystals with direct gaps over 1.2 eV, it missed the refractive index measured below the gap by 3% on average, while Abbe numbers were about a quarter too high, and absorption near the edge was often only half the measured."}, "notes": ["If this gap lies between the filled and the empty d levels of Pd, excitations within that shell can absorb light far below it.", "The onsets share the error of HSE06's gap. We have no test on such crystals, and in our tests on nine compounds of Pd, Pt or Ir without moments, none an oxide, fluoride or chloride, HSE06 missed the measured gap by 0.3 eV on average, either way.", "Coordinates of k are in the reciprocal axes of the conventional cell.", "The remaining notes are on the crystal's structure and ground state.", "In our tests on compounds of Rh, Ir, Pd, Pt or Au with oxygen or a halogen, the gap in r²SCAN was typically 30 to 50% narrower than HSE06's, which may itself be too wide."], "values": {"refractive_index_at_long_wavelengths": 2.09, "electronic_permittivity": 4.36, "refractive_index_at_589_nm": 2.15, "refractive_index_at_589_nm_by_polarisation": {"at 28° from b": 2.0, "at 24° from a": 2.16, "at 5° from c": 2.28}, "birefringence_at_long_wavelengths": 0.211, "birefringence_at_589_nm": 0.273, "abbe_number": 21, "onset_of_direct_absorption_at_1_per_μm_eV": 3.25, "onset_above_band_gap_eV": 0.27, "onset_of_direct_absorption_at_10_per_μm_eV": 3.63, "direct_absorption_at_589_nm_per_μm": 0, "efficiency_of_an_ideal_solar_cell_0.5_μm_thick_by_direct_absorption_percent": 2.5}, "structure": {"cell": {"a": 6.7, "b": 7.041, "c": 7.697, "alpha": 68.47, "beta": 71.49, "gamma": 84.56}, "sites": [["Y", "2i", 0.2095, 0.6226, 0.2867], ["Y", "2i", 0.2088, 0.6013, 0.7684], ["Y", "2i", 0.337, 0.1746, 0.1191], ["Y", "2i", 0.368, 0.1426, 0.6453], ["Pd", "1a", 0, 0, 0], ["Pd", "1b", 0, 0, 0.5], ["O", "2i", 0.0598, 0.9251, 0.759], ["O", "2i", 0.151, 0.4086, 0.5979], ["O", "2i", 0.1583, 0.4624, 0.1001], ["O", "2i", 0.2633, 0.8523, 0.412], ["O", "2i", 0.3018, 0.9291, 0.9949], ["O", "2i", 0.4388, 0.3464, 0.797], ["O", "2i", 0.4928, 0.2069, 0.3254]], "relaxed_in": "r²SCAN", "starting_structure": "a guess, made by putting other elements into another crystal's structure, and relaxing or resizing it with learned potentials"}, "ground_state": {"method": "r²SCAN", "program": "dft", "energy_above_hull_meV_per_atom": 20, "magnetic_order": "none"}, "notes_on_the_results": {"notes": ["Every transition is moved up by 1.45 eV, which makes the least direct gap 3.02 eV, as in HSE06. The band gap in HSE06 is 2.98 eV, and without phonons nothing is absorbed between the two.", "The transition across r²SCAN's least direct gap, at the zone-boundary point k = (0, 0.5, 0), is forbidden or nearly so: its Kane energy 2|p|²/m is under 0.01 eV. No transition at that point up to 3.0 eV higher has a mean Kane energy of 1 eV.", "Some polarisation reaches 1 per μm at 3.22 eV, and at 4.34 eV all of them do, a spread of 1.12 eV. The first polarisation lies at 3° from c and the last at 35° from b, 87° apart.", "Up to 10 eV, the mean ε₂, smoothed by 0.1 eV, has peaks of 1.3 at 3.7 eV and 3.7 at 7.1 eV.", "Sunlight (AM1.5G) offers 2.0 mA/cm² above the band gap of 2.98 eV, of which a film 500 nm thick on a mirror, with no reflection at its front, absorbs 1.0. With only the radiative loss of a perfect absorber with that gap, a film's efficiency would be 2.5%."]}, "run_times": {"this_property": ["HSE06 single point with band energies (24 atoms, 36 k-points, bands at 7 k-points): 37 s on 16 vCPUs (AMD EPYC).", "r²SCAN single point with independent-particle optics (24 atoms, 60 k-points, 224 bands, k·p interpolation between the k-points): 51 s on 16 vCPUs (AMD EPYC).", "r²SCAN single point with independent-particle optics (24 atoms, 60 k-points, 1 k-point for the optics, 84 empty bands): 19 s on 16 vCPUs (AMD EPYC).", "Together these used 29 vCPU-minutes."]}}